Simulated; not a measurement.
{"formula": "SmCdGa", "space_group": "P-62m", "property": "Seebeck coefficient against doping and temperature", "of": {"carriers": "holes"}, "method": {"name": "Boltzmann equation at a constant relaxation time, on HSE06's bands without spin–orbit coupling, as our own script fitted them to its levels and r²SCAN's", "program": "Our DFT code and BoltzTraP2 26.3.1", "known_error": "In our tests on five undoped semimetals at 300 K, it had the wrong sign in two, and missed the measured coefficients by 8 to 79 μV/K, while it gave another, Fe₂VAl, a false gap of about 1 eV. In later tests with our DFT code on ScAs and WSi₂, whose bands overlap by over 1 eV, it had the right signs, and missed their small coefficients by up to 7 μV/K. Our only test on a doped crystal whose bands overlap by over 0.1 eV in r²SCAN was Cu₃SbSe₄, which is really a semiconductor, and there it missed measured coefficients by up to 370 μV/K. Those tests were with spin–orbit coupling."}, "notes": ["BoltzTraP2 interpolated the bands from 605 k-points that symmetry leaves distinct, and misses further points near the edges by about 2 meV.", "Each mass is that of one parabolic band with as many holes and the same conductivity or Seebeck coefficient. Those are of the holes alone, and count the undoped crystal's own among them.", "The values without an axis are for grains of all orientations side by side.", "While one sign of carrier conducts, the coefficient depends on how the relaxation time changes with energy, and not on its length. The second set of values has scattering in proportion to the density of states, which in doped crystals missed measurements by more, nearly always falling short, and sometimes had the wrong sign. Among undoped semimetals it had the measured sign in CoSi, NbP, NbAs, TaAs and ScAs, but on r²SCAN's bands not in Fe₂VAl.", "Doping only moves the Fermi level in the static crystal's bands, which is crude at 10²¹ per cm³. Phonon drag and polarons are left out, and whether the crystal can be so doped or so heated isn't calculated.", "The remaining notes are on the crystal's structure and ground state.", "Sm is calculated as trivalent, with its 4f electrons held in the core, so their moment and levels are left out. Its PAW file is pslibrary's, regenerated with an added f projector that was set by agreement with VASP."], "caution": "Some of these results are doubtful; see the notes after them.", "structure": {"cell": {"a": 7.317, "c": 4.44}, "sites": [["Sm", "3f", 0.4217, 0, 0], ["Cd", "3g", 0.7521, 0, 0.5], ["Ga", "1a", 0, 0, 0], ["Ga", "2d", "1/3", "2/3", 0.5]], "relaxed_in": "r²SCAN", "starting_structure": "a calculated one from the Materials Project"}, "values": {"net_doping_per_cm3": [1e+18, 1e+19, 1e+20, 1e+21], "seebeck_coefficient_microvolt_per_K": {"300 K": [-14, -14, -15, 23], "600 K": [-23, -23, -22, 32], "900 K": [-24, -24, -21, 32]}, "seebeck_coefficient_with_scattering_by_density_of_states_microvolt_per_K": {"300 K": [-1, -1, -1, -12], "600 K": [-2, -2, -4, -21], "900 K": [-3, -3, -5, -23]}, "seebeck_coefficient_by_axis_microvolt_per_K": {"a": {"300 K": [-5, -5, -6, 17], "600 K": [-14, -14, -11, 29], "900 K": [-24, -24, -18, 37]}, "c": {"300 K": [-18, -18, -19, 27], "600 K": [-28, -28, -28, 33], "900 K": [-24, -24, -22, 30]}}, "conductivity_over_relaxation_time_1e18_per_ohm_m_s": {"300 K": [59, 59, 57, 52], "600 K": [59, 59, 57, 55], "900 K": [61, 61, 59, 59]}, "conductivity_over_relaxation_time_by_axis_1e18_per_ohm_m_s": {"a": {"300 K": [31, 31, 30, 31], "600 K": [31, 31, 30, 32], "900 K": [33, 33, 33, 35]}, "c": {"300 K": [120, 120, 110, 94], "600 K": [120, 110, 110, 100], "900 K": [120, 120, 110, 110]}}, "undoped_seebeck_coefficient_microvolt_per_K": {"300 K": -14, "600 K": -23, "900 K": -24}, "undoped_seebeck_coefficient_with_scattering_by_density_of_states_microvolt_per_K": {"300 K": -1, "600 K": -2, "900 K": -3}, "undoped_seebeck_coefficient_by_axis_microvolt_per_K": {"a": {"300 K": -5, "600 K": -14, "900 K": -24}, "c": {"300 K": -18, "600 K": -28, "900 K": -24}}, "undoped_conductivity_over_relaxation_time_1e18_per_ohm_m_s": {"300 K": 59, "600 K": 59, "900 K": 61}, "undoped_conductivity_over_relaxation_time_by_axis_1e18_per_ohm_m_s": {"a": {"300 K": 31, "600 K": 31, "900 K": 33}, "c": {"300 K": 120, "600 K": 120, "900 K": 120}}, "undoped_carriers_of_each_sign_per_cm3": {"300 K": 3e+20, "600 K": 3.4e+20, "900 K": 4.1e+20}, "fermi_level_below_the_valence_band_top_eV": {"300 K": [0.46, 0.47, 0.49, 0.7], "600 K": [0.47, 0.47, 0.49, 0.68], "900 K": [0.48, 0.48, 0.5, 0.66]}, "conductivity_mass_in_electron_masses": {"300 K": [0.34, 0.34, 0.36, 0.55], "600 K": [0.37, 0.37, 0.39, 0.56], "900 K": [0.42, 0.42, 0.43, 0.59]}, "seebeck_mass_in_electron_masses": {"300 K": [0.34, 0.34, 0.35, 0.89], "600 K": [0.4, 0.4, 0.42, 0.91], "900 K": [0.5, 0.5, 0.53, 0.9]}, "highest_power_factor_over_relaxation_time_1e10_W_per_m_K2_s": {"300 K": 2.7, "600 K": 5.5, "900 K": 6.2}, "doping_at_that_power_factor_per_cm3": {"300 K": 1e+21, "600 K": 1e+21, "900 K": 1e+21}, "seebeck_coefficient_at_that_power_factor_microvolt_per_K": {"300 K": 23, "600 K": 32, "900 K": 32}, "overlap_of_these_bands_eV": 0.65}, "ground_state": {"method": "r²SCAN", "program": "our DFT code", "energy_above_hull_meV_per_atom": 0, "magnetic_order_without_4f_moments": "none"}, "notes_on_the_results": {"notes": ["The bands are r²SCAN's, corrected by a fit to HSE06's own levels at 41 k-points. Near the edges the fit misses a point that is left out of it by about 5 meV, on average.", "The bands have an overlap of 0.65 eV, against an overlap of 0.53 eV in r²SCAN. A narrow gap or an overlap can change much with the method, and these results with it. The 4f electrons of Sm are held in the core. That leaves out their moments, which would scatter the carriers, and their levels, which may lie in the gap and trap them.", "Within 0.3 eV of their top, the valence bands have maxima at Γ (one valley, shared by 2 bands).", "These bands leave out spin–orbit coupling, which our DFT code can't give with the PAW files that we made to hold 4f in the core. It would change the coefficient wherever it splits or moves a band's edge, and may well split the holes', which several bands share. In VASP's r²SCAN, the bands have an overlap of 0.52 eV with it, and an overlap of 0.53 eV without.", "If the real crystal has a gap, even HSE06 may leave it too narrow or closed, since the structure was relaxed without one, which can move the bonds that set it.", "The undoped crystal's own electrons and holes change the coefficient by 10 μV/K or more up to 10²⁰ per cm³ at 300 K, up to 10²¹ at 600 K and up to 10²¹ at 900 K, and the second set's often at heavier doping and lower temperature too. Those values, of which some even have their sign reversed, hang on the overlap, and on giving electrons and holes the same relaxation time.", "The undoped values hang on the overlap, and the coefficient above all on the assumption that electrons and holes have the same relaxation time.", "The highest power factor is sought among the dopings of 10¹⁷ to 10²¹ per cm³ that give the coefficient the carriers' own sign, and leave the Fermi level within 0.5 eV of the overlap. At 300, 600 and 900 K it is still rising at one of those limits. At 300, 600 and 900 K its coefficient is under 100 μV/K in size, so the carriers' own conduction of heat would leave a poor thermoelectric.", "The remaining notes are on the crystal's structure and ground state.", "Only estimates put some other structures of this formula higher, so one may still be lower. They rest partly on a stored DFT result in VASP's r²SCAN, shifted by a fit to the scale of our DFT code's r²SCAN, and partly on a structure that a learned potential relaxed, and DFT didn't."]}, "run_times": {"this_property": ["Our DFT code, r²SCAN single point with band energies, 4 runs (9 atoms, 360 k-points): from 25 s (bands at 9 k-points) to 30 s (bands at 26 k-points) on 4 vCPUs (Intel Xeon), summing to 1.9 min.", "Our DFT code, r²SCAN single point with band energies, 5 runs (9 atoms, 360 k-points): from 18 s (bands at 124 k-points) to 37 s (bands at 123 k-points) on 16 vCPUs (Intel Xeon), summing to 2.1 min.", "Gaussian-process model of a hybrid's correction to the bands, 3 runs: 2 to 3 s each on 4 vCPUs (AMD EPYC), summing to 7 s.", "Our DFT code, HSE06 single point with band energies, 2 runs (9 atoms, 45 k-points, light settings): 2.8 min (bands at 14 k-points) and 4.1 min (bands at 18 k-points) on 16 vCPUs (Intel Xeon).", "BoltzTraP2, band interpolation and Boltzmann transport (9 atoms, 11 bands, 605 irreducible k-points): 33 s on 4 vCPUs (AMD EPYC).", "BoltzTraP2, band interpolation and search for valleys (9 atoms, 11 bands, 605 irreducible k-points): 24 s on 4 vCPUs (AMD EPYC).", "Together these used 2.6 vCPU-hours."]}}